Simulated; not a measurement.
{"formula": "NaCoNbS3", "space_group": "P2_1/m", "property": "magnetic ground state among collinear orders", "method": {"name": "r²SCAN", "program": "dft", "known_error": "On metals of V to Ni other than oxides and halides in our tests, it told rightly whether a magnet has a net moment or is an antiferromagnet in 82 of 96, made strong magnets' net moments 14% too large on average, and gave moments to 13 of 22 that have no magnetic order. Its competing phases and elements may have used any of our builds. Put on one zero, their energies agreed within 0.13 meV per atom in nine of ten, but about one magnetic run in fifty ended in another state."}, "notes": ["The moments are spins alone, and a site's is that within a sphere whose radius is about 0.4 of its atom's shortest bond.", "A label such as S3 counts that element's sites, in the structure's order.", "Plain r²SCAN's moments in the antiferromagnetic metals that we tested were about right where the measured ones are large, but 1 to 2 μB too high where those are about 2 μB or less. Plain r²SCAN also gives moments, small or large, to many metals that have no magnetic order.", "r²SCAN puts the magnetic metals Cr, Fe and Co too low in energy beside many of their compounds, so this crystal's energy above the hull may be too high."], "caution": "Some of these results are doubtful; see the notes after them.", "values": {"magnetic_order": "antiferromagnetic", "kind_of_order_is_decided_in_this_method": false, "net_moment_μB_per_formula_unit": 0.0, "site_moments_μB": {"Co": [1.54, -1.54], "Nb": [0.35, -0.35], "S3": [0.08, -0.08]}, "list_of_orders": [{"order": "the ground state's order (spins opposed in none of the Co–Co pairs at 2.54 Å, all at 7.34 Å and none at 7.83 Å)", "energy_meV_per_magnetic_atom": -1.8}, {"order": "spins opposed in none of the Co–Co pairs at 2.54 Å, none at 7.34 Å and all at 7.83 Å", "energy_meV_per_magnetic_atom": -0.5}, {"order": "parallel spins on Co with Nb opposed", "energy_meV_per_magnetic_atom": 0}, {"order": "spins opposed in none of the Co–Co pairs at 2.54 Å, all at 7.34 Å and all at 7.83 Å", "energy_meV_per_magnetic_atom": 1.0}, {"order": "spins opposed in all of the Co–Co pairs at 2.54 Å, all at 7.34 Å and all at 7.83 Å", "energy_meV_per_magnetic_atom": 161}]}, "structure": {"cell": {"a": 7.528, "b": 3.493, "c": 8.966, "beta": 110.05}, "sites": [["Na", "2e", 0.2504, 0.25, 0.2753], ["Co", "2e", 0.0847, 0.25, 0.6042], ["Nb", "2e", 0.7007, 0.25, 0.1761], ["S", "2e", 0.0823, 0.25, 0.8517], ["S", "2e", 0.5597, 0.25, 0.8658], ["S", "2e", 0.7603, 0.25, 0.4595]], "relaxed_in": "r²SCAN", "starting_structure": "a calculated one from the Alexandria database"}, "ground_state": {"method": "r²SCAN", "program": "dft", "energy_above_hull_meV_per_atom": 31}, "notes_on_the_results": {"notes": ["By their coarse meshes of k-points, the list's energies can be several meV off.", "The magnetic order is undecided, since the lowest states are too close to rank with confidence. One of them has a net moment of 1.2 μB per formula unit, and the values are for another. Spins are parallel out to 6.99 Å, and opposed in all of the Co–Co pairs at 7.32 Å and in all at 7.53 Å. The spins form (102) layers 1.3 to 1.9 Å apart, two up and two down.", "This is the lowest state found from 16 collinear starts. The list's distances and energies, per Co, are from rougher runs with fewer k-points, on the structure relaxed from parallel spins. With the two compared states relaxed and with the full k-points, this state lies 1.5 meV per Co below the state whose large Co spins are parallel. The list leaves out further states, from +30 up.", "The ground state's bands, in r²SCAN, touch or overlap only slightly, and that functional can close a real gap."]}}